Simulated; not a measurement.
{"formula": "Sr2Au6Si", "space_group": "Fm-3m", "property": "band gap", "method": {"name": "HSE06, without phonons or spin–orbit coupling", "program": "dft", "known_error": "In our tests HSE06 closed several narrow gaps, of up to 0.3 eV, and an optical one of 0.75 eV. A zero can also be false where the real crystal has a lower symmetry."}, "structure": {"cell": {"a": 9.204}, "sites": [["Sr", "8c", 0.25, 0.25, 0.25], ["Au", "24e", 0.2725, 0, 0], ["Si", "4a", 0, 0, 0]], "relaxed_in": "r²SCAN", "starting_structure": "a calculated one from the Alexandria database"}, "values": {"band_gap_eV": 0.0, "band_gap_with_spin_orbit_eV": null}, "ground_state": {"method": "r²SCAN", "program": "dft", "energy_above_hull_meV_per_atom": 67, "band_gap_eV": 0.0, "band_gap_with_spin_orbit_eV": 0.0, "magnetic_order": "none"}, "notes_on_the_results": {"notes": ["HSE06 with spin–orbit coupling wasn't run, since so plain a metal would have no gap with it either."]}, "run_times": {"this_property": ["HSE06 single point with band energies (9 atoms, 4×4×4 k-mesh, bands at 3 k-points): 22 s on 16 vCPUs (AMD EPYC)."]}}